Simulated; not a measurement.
{"formula": "C5H4NI", "space_group": "Fdd2", "property": "electric field gradients and quadrupole couplings", "method": {"name": "r²SCAN+rVV10", "program": "dft", "known_error": "In our tests on 74 crystals, 83 quadrupole couplings of various elements lay typically 10% from the measured ones, and within 25% four times in five, though small ones can be far off."}, "notes": ["The gradients are for atoms at rest. Vzz is the tensor's principal value of largest size. A coupling is the size of eQVzz/h, for the isotope's tabulated quadrupole moment Q (Stone, IAEA, INDC(NDS)-0833, 2021). A site's number counts its element's sites in the structure's order.", "Spin–orbit coupling is left out, which can move the gradients at and beside I. In our tests it moved some heavy elements' by next to nothing, and Bi's in Bi₂Se₃ by over half.", "Our tests had no ²H, and no ¹⁴N in a molecule. Where water or a CH₃, NH₃ or NH₄ group turns, a measured coupling is an average, and can be far smaller.", "The remaining notes are on the crystal's structure and ground state.", "In a crystal of molecules, the gap in r²SCAN+rVV10 was typically 35 to 45% narrower than by G₀W₀ in our tests."], "values": {"sites": {"C1": {"Vzz_1e21_V_per_m2": -3.17, "asymmetry": 0.53}, "C2": {"Vzz_1e21_V_per_m2": 3.06, "asymmetry": 0.58}, "C3": {"Vzz_1e21_V_per_m2": 2.67, "asymmetry": 0.13}, "H1": {"Vzz_1e21_V_per_m2": 2.87, "asymmetry": 0.06, "isotope": "2H", "quadrupole_coupling_size_MHz": 0.198, "highest_NQR_line_MHz": 0.152}, "H2": {"Vzz_1e21_V_per_m2": 2.8, "asymmetry": 0.07, "isotope": "2H", "quadrupole_coupling_size_MHz": 0.193, "highest_NQR_line_MHz": 0.148}, "N": {"Vzz_1e21_V_per_m2": -8.79, "asymmetry": 0.27, "isotope": "14N", "quadrupole_coupling_size_MHz": 4.34, "highest_NQR_line_MHz": 3.55}, "I": {"Vzz_1e21_V_per_m2": 113, "asymmetry": 0.1, "Vzz_axis": "along c (towards a neighbouring C)", "isotope": "127I", "quadrupole_coupling_size_MHz": 1880, "highest_NQR_line_MHz": 563}}}, "structure": {"cell": {"a": 10.244, "b": 13.989, "c": 7.812}, "sites": [["C", "8a", 0, 0, 0], ["C", "16b", 0.1054, 0.0265, 0.7319], ["C", "16b", 0.1103, 0.0283, 0.9096], ["H", "16b", 0.0515, 0.3017, 0.2235], ["H", "16b", 0.06, 0.2984, 0.9082], ["N", "8a", 0, 0, 0.6432], ["I", "8a", 0, 0, 0.2696]], "relaxed_in": "r²SCAN+rVV10", "starting_structure": "a measured one from the Crystallography Open Database"}, "ground_state": {"method": "r²SCAN+rVV10", "program": "dft", "energy_above_hull_meV_per_atom": 351, "magnetic_order": "none"}, "notes_on_the_results": {"notes": ["By Löwdin's projections, I's p orbital along the axis of Vzz holds 1.05 electrons, and the two across it 1.93 each on average. These counts move charge from anions to cations, so they compare only between sites with like neighbours, and to about 0.03 electron. In our tests such counts followed large changes of a gradient, but not always those of about 10%.", "The remaining notes are on the crystal's structure and ground state.", "Its volume ends 5% smaller than in the measured structure from which it began. The calculation leaves out thermal and zero-point expansion."]}, "run_times": {"this_property": ["r²SCAN+rVV10 single point with electric field gradients (22 atoms, 144 k-points): 10 s on 16 vCPUs (AMD EPYC).", "r²SCAN+rVV10 single point (22 atoms, 144 k-points): 17 s on 16 vCPUs (AMD EPYC).", "Together these used 7.2 vCPU-minutes."]}}